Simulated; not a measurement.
{"material": "amorphous In₈₁Ga₁₉ oxide", "nominal_atomic_percent": {"Ga": 7.6, "In": 32.4, "O": 60.0}, "how_its_cells_were_made": "The learned potential PET-MAD-S 1.6 cooled 6 melts of about 100 atoms (starting temperature 3300 to 4000 K) at 73 to 220 K/ps, with its pressure corrected to DFT's, to 45% of their starting temperature, and then to 300 K in a few ps. VASP, in r²SCAN+rVV10 without spin, then relaxed each glass's atoms and volume at 0 K. Springs kept the hot anions from pairing. So fast a quench leaves more disorder than a real glass has, and the composition may really crystallise or unmix.", "cell": "Number 1 of 6. One cell's values scatter about the glass's.", "atoms_in_the_cell": {"Ga": 8, "In": 32, "O": 60}, "structure": {"method": "A learned potential's quench, last relaxed in r²SCAN+rVV10 by our DFT code.", "cubic_cell_side_angstrom": 10.904, "positions_angstrom": {"Ga": [[3.24, 6.07, 4.83], [10.65, 2.47, 3.27], [10.24, 0.19, 5.82], [10.06, 5.19, 5.29], [4.86, 9.57, 3.35], [0.8, 8.9, 9.99], [3.41, 9.93, 10.51], [3.74, 1.87, 10.72]], "In": [[3.82, 8.69, 7.6], [3.21, 6.87, 10.67], [2.22, 3.1, 5.04], [8.43, 5.04, 2.77], [2.53, 0.76, 7.7], [6.07, 1.49, 8.82], [6.39, 7.66, 9.23], [1.67, 6.1, 7.62], [8.45, 7.21, 0.34], [1.63, 8.76, 4.81], [9.0, 10.88, 8.98], [9.7, 7.46, 7.61], [10.14, 9.95, 1.54], [8.9, 8.17, 3.89], [5.63, 6.64, 2.35], [8.62, 2.26, 0.63], [7.85, 0.41, 3.71], [5.57, 2.47, 2.97], [8.25, 2.77, 5.92], [7.91, 4.52, 8.58], [0.1, 4.59, 10.78], [0.48, 6.98, 2.24], [4.26, 4.15, 7.94], [7.22, 9.34, 6.41], [2.67, 4.36, 1.86], [5.81, 4.4, 0.32], [5.15, 0.83, 5.81], [10.88, 2.9, 7.97], [0.81, 1.43, 0.05], [2.94, 0.74, 2.81], [6.51, 10.4, 0.88], [6.53, 6.14, 5.84]], "O": [[9.97, 6.29, 3.7], [0.22, 3.88, 4.54], [10.87, 8.87, 3.23], [2.3, 1.98, 9.51], [2.35, 9.93, 8.93], [2.76, 7.49, 6.27], [9.72, 1.12, 7.37], [4.36, 2.08, 7.43], [10.17, 2.59, 10.0], [1.56, 5.9, 0.8], [6.44, 6.4, 0.01], [4.92, 3.15, 9.8], [3.22, 4.48, 3.79], [5.81, 7.96, 7.24], [8.2, 9.75, 2.34], [8.39, 6.54, 8.98], [10.73, 10.51, 10.19], [1.37, 2.1, 6.68], [4.43, 8.43, 9.69], [3.08, 9.76, 3.71], [7.18, 1.41, 1.93], [7.69, 3.84, 10.54], [0.03, 6.48, 6.29], [5.05, 6.58, 4.44], [9.49, 4.17, 7.0], [2.58, 0.43, 0.74], [10.3, 1.06, 1.64], [8.14, 7.46, 5.78], [9.27, 3.25, 2.38], [3.99, 1.89, 4.37], [4.06, 2.77, 1.42], [2.21, 8.63, 0.32], [8.74, 9.21, 7.89], [2.04, 7.0, 3.72], [1.08, 3.24, 1.17], [3.39, 5.86, 8.88], [8.07, 4.75, 4.93], [4.83, 0.33, 10.31], [2.92, 4.78, 6.34], [9.65, 5.65, 1.0], [9.55, 1.54, 4.62], [5.26, 8.62, 1.85], [0.58, 7.61, 8.75], [4.2, 5.65, 1.12], [6.35, 4.41, 2.39], [7.48, 8.98, 10.51], [10.42, 8.17, 0.54], [0.76, 10.07, 6.12], [6.11, 10.0, 4.64], [7.62, 0.82, 10.22], [6.72, 1.91, 4.74], [7.69, 7.02, 2.51], [1.36, 1.7, 3.62], [7.34, 2.72, 7.77], [0.7, 4.66, 8.82], [6.08, 5.18, 7.61], [3.68, 10.41, 6.51], [5.01, 0.28, 2.37], [6.48, 0.1, 7.34], [8.84, 10.0, 5.11]]}}, "density": {"method": "The volume that VASP's r²SCAN+rVV10 gave after the learned potential's quench.", "known_error": "It was 4% from the measured density (root mean square) in 45 oxide glasses and dense films.", "g_per_cm3": 6.65}, "thermal_conductivity": {"method": "Calculated by the harmonic theory of Allen and Feldman, in r²SCAN+rVV10 without spin, by our plane-wave PAW DFT code. That relaxed the cell's atoms again at its volume, to 0.003 eV/Å, and found its force constants by perturbation theory, at 500 eV and Γ. They were interpolated to 4×4×4 wavevectors, with the long-ranged forces of the Born charges. A mode's diffusivity sums its couplings to the others by the heat flux, and we gave that sum's delta function a Gaussian's standard deviation of 1 meV, which is four spacings of the lower half of the modes. The modes have Bose–Einstein statistics, and the structure is frozen at every temperature. Anharmonicity, the long free paths of sound waves, any electrons' heat and a film's interfaces are left out.", "known_error": "It usually reads low, and it failed its check on films. For about 55 bulk oxide glasses at room temperature, it gave a median 0.8 of the measured value, and 0.65 to 1.1 for eight in ten. About a quarter of those were measured as diffusivities, which we multiplied by our own heat capacities. For 19 oxide and nitride films the median was 0.8 too, but that range was 0.5 to 1.6, and it predicted the changes between one laboratory's films no better than assuming none. In–Zn and In–Ga–Zn oxides read 0.45 to 0.75, and no oxide of Hf or Zr could be checked. Other temperatures are nearly unchecked, and the cold values can be much lower still, as Si₃N₄'s was at 100 K.", "at_300_k_w_per_m_k": 0.819, "along_x_y_and_z_at_300_k_w_per_m_k": [0.793, 0.88, 0.783], "by_temperature_w_per_m_k": {"100 K": 0.466, "150 K": 0.61, "200 K": 0.707, "250 K": 0.774, "300 K": 0.819, "400 K": 0.873, "500 K": 0.902, "600 K": 0.919}}, "dielectric_response": {"method": "Perturbation theory in r²SCAN+rVV10 by our DFT code, on a shifted 2×2×2 mesh, with the ions' part from the harmonic modes at Γ. One soft mode can dominate that part in a cell.", "known_error": "These weren't themselves checked against measurements. In 356 oxide cells both constants were a median 2% above those of a method in VASP, whose static constant erred by about 25% against measured oxides. That one was 1.6 to 1.8 times too high for five of nine films with much La or Zr, and only 0.4 to 0.6 of the four highest measured constants, those of Nb₂O₅, SrTa₂O₆, LaLuO₃ and a bismuth borate.", "electronic_dielectric_constant": 4.35, "static_dielectric_constant": 18.8, "mean_born_charges_e": {"Ga": 3.02, "In": 3.25, "O": -2.13}}, "notes_on_the_results": {"remarks": ["1 of the 6 melts showed Bragg peaks at first, and ended amorphous only when cooled again, faster."]}, "run_times": ["r²SCAN+rVV10 relaxation, perturbation theory with a field and Allen–Feldman sums in our DFT code (100 atoms): 582 s on 16 vCPUs (AMD EPYC)."]}